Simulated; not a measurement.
{"formula": "CuCrO2", "space_group": "R-3m", "property": "the optical frequencies, with the atoms that move in each", "method": {"name": "lattice dynamics at Γ, starting from the crystal as relaxed in HSE06+D3", "program": "our DFT code", "run_in": "HSE06+D3", "as_run": ["Our DFT code calculated the vibrations at Γ by perturbation theory in HSE06+D3, for the relaxed crystal, in its magnetic order and averaged over that order's domains. The force constants come from a coarser k-mesh than usual, on which soft polar vibrations come out too soft."], "in_general": "The harmonic frequencies at the zone centre of the primitive cell are calculated in the ground state's own method and magnetic order, for a metal or an insulator. They leave out the longitudinal shift, anharmonicity and the rest of the zone, so they can't show that a crystal is stable. Against 15 or more crystals' measurements, r²SCAN's and HSE06's highest frequency was typically 2 or 3% off, more if soft. Our DFT code gives the force constants, or VASP the forces on displaced atoms, from which our own scripts take them. The scripts impose the crystal's symmetry and the acoustic sum rule, and find the modes."}, "values": {"lowest_optical_vibration_at_Γ_in_cm⁻¹": 140, "highest_vibration_at_Γ_without_the_longitudinal_shift_in_cm⁻¹": 735}, "structure": {"cell": {"a": 2.944, "c": 17.017}, "sites": [["Cu", "3a", 0, 0, 0], ["Cr", "3b", 0, 0, 0.5], ["O", "6c", 0, 0, 0.1078]], "relaxed_in": "HSE06+D3", "starting_structure": "a measured one from the Crystallography Open Database"}, "notes_on_the_results": {"notes": ["Our DFT code calculated the vibrations at Γ by perturbation theory in HSE06+D3, for the relaxed crystal, in its magnetic order and averaged over that order's domains. The force constants come from a coarser k-mesh than usual, on which soft polar vibrations come out too soft.", "Optical vibrations at Γ in cm⁻¹, each with the element that has the largest share of its kinetic energy: 140 (×2, 57% Cu), 392 (52% Cr), 472 (×2, 100% O), 519 (×2, 67% O), 717 (78% O), 735 (100% O). In a polar crystal these are the transverse frequencies.", "Each element's frequency in cm⁻¹, if one of its atoms moved in every primitive cell, all in step, with the other atoms held, as a root mean square over sites and directions: Cu 219, Cr 335 and O 540. That leaves out the forces between an atom and its own copies, the nearest 2.9 Å away, so an atom that moved alone could be far faster. The root mean square of all the frequencies at Γ, with the three acoustic ones as zero, is 431 cm⁻¹."]}, "run_times": {"this_calculation": ["Our DFT code, HSE06+D3 DFPT Γ-point phonons with their ground state (16 atoms, 24 k-points, spin-polarised): 29 min on 16 vCPUs (AMD EPYC)."]}}